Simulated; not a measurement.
{"formula": "Li5ReO6", "space_group": "C2/m", "property": "effective masses", "method": {"name": "r²SCAN without spin–orbit coupling or phonons, as the bare bands' conductivity masses, averaged over each edge's carriers at 300 K", "program": "The DFT code and BoltzTraP2 26.3.1", "known_error": "In our tests against HSE06 with spin–orbit coupling, r²SCAN's mean masses were 8% off for the electrons of 12 semiconductors and 13% off for the holes of nine, which were mostly too light."}, "notes": ["A carrier's mass is the harmonic mean over directions.", "The distance to the next band is the least at one k-point, among the states within 0.1 eV of the edge.", "Spin–orbit coupling on its heavy atoms can change the masses markedly.", "Coordinates of k are in the reciprocal axes of the conventional cell.", "The remaining notes are on the crystal's structure and ground state.", "The gap in r²SCAN is typically 20 to 30% too narrow, by our tests."], "values": {"electron_mass_mₑ": 1.9, "electron_masses_by_direction_mₑ": {"at 5° from the normal to the ab plane": 2.4, "across that direction": 1.8}, "electron_density_of_states_mass_mₑ": 2.9, "effective_density_of_conduction_states_at_300_K_per_cm3": 1.2e+20, "conduction_bottom_at": "zone-boundary point k = (0.5, 0.5, −0.5)", "distance_to_the_next_conduction_band_eV": 0.25, "hole_mass_mₑ": 2.8, "hole_masses_by_direction_mₑ": {"along b": 2.4, "normal to the ab plane": 2.5, "along a": 4.0}, "hole_density_of_states_mass_mₑ": 7.9, "effective_density_of_valence_states_at_300_K_per_cm3": 5.5e+20, "valence_top_at": "zone-boundary point k = (0, 1, 0)", "distance_to_the_next_valence_band_eV": 0.02}, "structure": {"cell": {"a": 5.029, "b": 8.676, "c": 4.997, "beta": 110.03}, "sites": [["Li", "2a", 0, 0, 0], ["Li", "4g", 0, 0.3233, 0], ["Li", "4h", 0, 0.1663, 0.5], ["Re", "2d", 0, 0.5, 0.5], ["O", "4i", 0.2717, 0, 0.7266], ["O", "8j", 0.2304, 0.3468, 0.734]], "relaxed_in": "r²SCAN", "starting_structure": "a measured one from the Crystallography Open Database"}, "ground_state": {"method": "r²SCAN", "program": "dft", "energy_above_hull_meV_per_atom": 0, "magnetic_order": "none"}, "run_times": {"this_property": ["r²SCAN single point with band energies, 5 runs (12 atoms, 100 k-points): from 7 s (bands at 299 k-points) to 10 s (bands at 320 k-points) on 16 vCPUs (AMD EPYC), summing to 41 s.", "BoltzTraP2, band interpolation and Boltzmann transport (12 atoms, 7 bands, 638 irreducible k-points): 25 s on 4 vCPUs (AMD EPYC).", "Together these used 13 vCPU-minutes."]}}